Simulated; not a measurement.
{"formula": "TaN", "space_group": "Fm-3m", "property": "dilute substitutional solute", "of": {"solute": "Zn"}, "method": {"name": "r²SCAN supercell, relaxed in a fixed cell and corrected for its strain", "program": "dft", "known_error": "In pure non-magnetic metals, plain r²SCAN missed 22 measured heats of solution by 0.13 eV on average and up to 0.5, 32 changes of volume by 0.6 Å³ and up to 3.8, with transition metals' the worst, and 18 bindings with a vacancy by 0.07 eV and up to 0.2, and all three heats at saturation were 0.3 to 0.7 eV too high; no compound was checked."}, "notes": ["One atom of Zn took the place of one of Ta or N in a supercell of 54 atoms that repeats every 9.3 Å, and the atoms were relaxed in the fixed cell. Each of two unlike sites was calculated.", "No site between the atoms was calculated. Each relaxation kept its starting symmetry, so a lower form with less would have been missed. Zero-point motion and the entropy of vibrations are left out.", "The values leave out spin–orbit coupling."], "caution": "Some of these results are doubtful; see the notes after them.", "structure": {"cell": {"a": 4.396}, "sites": [["Ta", "4a", 0, 0, 0], ["N", "4b", 0.5, 0.5, 0.5]], "relaxed_in": "r²SCAN", "starting_structure": "a calculated one from the Materials Project"}, "values": {"replaces": "Ta", "heat_of_solution_from_its_element_eV": 0.16, "chemical_potential_of_the_replaced_atom_for_that_heat_from_its_element_eV": -0.6, "heat_of_solution_at_saturation_eV": 0.2, "change_of_volume_Å3_per_solute_atom": -2.2, "strongest_binding_with_a_neighbouring_vacancy_that_is_not_rare_at_that_chemical_potential_eV": null}, "ground_state": {"method": "r²SCAN", "program": "dft", "energy_above_hull_meV_per_atom": 397, "magnetic_order": "none"}, "notes_on_the_results": {"notes": ["With a vacancy of N at 2.20 Å, a check fails. The crystal itself has a lower form, into which the defect lets it relax. With the atom put back, the supercell of 54 atoms relaxes to 41 meV per atom under the crystal, or 2.20 eV in all. There N has moved furthest, by 0.30 Å, and to within 0.1 Å the space group is I4mm. So any figure below for the binding energy is only as calculated, and doesn't count as a value.", "Its heat of solution on Ta is 0.16 eV, counted from hcp Zn (space group P6_3/mmc). That is for the growth of the host that favours the solute most, with a chemical potential, counted from the element at 0 K, of −0.60 eV for Ta, in equilibrium with solid Ta₅N₆ from the Materials Project. It would be 3.68 eV on N, in the growth that favours each. At saturation the heat on Ta is 0.20 eV, with chemical potentials, counted from the elements at 0 K, of −0.04 eV for Zn and −0.60 eV for Ta, in equilibrium with solid Ta₅N₆ from the Materials Project and solid Ta₃Zn₃N (structure by analogy). That heat depends on how stable solid Ta₃Zn₃N really is, for which only a predicted structure was used. The higher that is, the less dissolves. The host lies 289 meV per atom above its competing phases, which set the chemical potentials. Its own atoms' are on average that much higher, and one element's may be several times that, which would shift the heats.", "Relaxing moves the nearest atoms: 6 N by 0.03 Å inwards on average. By the cell's stress and the host's bulk modulus, each atom of Zn would shrink the crystal by 2.2 Å³, or 21% of a mean atom's volume. No moment was put on the solute.", "Its binding energy with a vacancy of N at 2.20 Å is −1.17 eV, so they repel. There the Zn, which is on Ta, moves 0.55 Å towards the empty site, which is 25% of the way. With other neighbours it is −1.31 eV for Ta at 3.11 Å. Each is counted from the solute and the vacancy in cells of their own, with every cell corrected for its strain. A lone vacancy takes −2.79 eV on N and −2.47 eV on Ta, in the growth for which the heat of solution is given. A kind that takes over 0.3 eV more than the cheapest is rare, and its binding doesn't count.", "With a vacancy of Ta at 3.11 Å, a check fails. The crystal itself has a lower form, into which the defect lets it relax. With the atom put back, the supercell of 54 atoms relaxes to 45 meV per atom under the crystal, or 2.43 eV in all. There Ta has moved furthest, by 0.28 Å, and to within 0.1 Å the space group is Imm2. The electrons or holes that it frees crowd the bands of so small a supercell, which can make its energy far too high. That bears on no value, but does on any figure above for that site or pair.", "The remaining notes are on the crystal's structure and ground state.", "The crystal lies 397 meV per atom above another structure of this formula, a measured one (COD 2106407) in space group P-62m."]}, "run_times": {"this_property": ["Choice of a supercell: 3 s on 16 vCPUs (Intel Xeon).", "r²SCAN single point, 4 runs: from 3 s (2 atoms, 21×21×21 k-mesh) to 43 s (54 atoms, 7×7×7 k-mesh) on 4 vCPUs, summing to 55 s.", "r²SCAN single point, 16 runs: from 12 s (53 atoms, 3×3×3 k-mesh, spin-polarised) to 2.0 min (53 atoms, 7×7×7 k-mesh) on 16 vCPUs (AMD EPYC), summing to 11 min.", "r²SCAN relaxation in a fixed cell, 12 runs (3×3×3 k-mesh): from 11 s (54 atoms, 5 steps) to 1.7 min (53 atoms, 23 steps) on 16 vCPUs, summing to 6.1 min.", "Together these used 4.6 vCPU-hours.", "Its runs, timed or not, include those on the perfect crystal, but not any shared ones behind its elements' energies and its competing phases."]}}